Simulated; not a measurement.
{"formula": "YNi2B2C", "space_group": "I4/mmm", "property": "the elastic constants, and the bulk, shear and Young's moduli", "method": {"name": "small strains, starting from the crystal as relaxed in LDA", "program": "our DFT code", "run_in": "LDA", "as_run": ["Our DFT code strained the relaxed crystal, in LDA."], "in_general": "The cell is strained slightly along each independent direction, its atoms are relaxed, and the elastic constants are read from the stresses, in the ground state's own method and magnetic order. The moduli are Hill's means for a dense polycrystal at 0 K. They say how a perfect crystal gives at first, and nothing of when it yields or breaks. Our DFT code, VASP or ABINIT gives the forces and stresses, and our own scripts fit the constants to them. Outside our DFT code they also relax the atoms, and they correct VASP's stress for its cutoff."}, "notes": ["Our DFT code strained the relaxed crystal, in LDA."], "values": {"bulk_modulus_in_GPa": 214, "shear_modulus_in_GPa": 84, "Young's_modulus_in_GPa": 222}, "structure": {"cell": {"a": 3.474, "c": 10.211}, "sites": [["Y", "2a", 0, 0, 0], ["Ni", "4d", 0, 0.5, 0.25], ["B", "4e", 0, 0, 0.3549], ["C", "2b", 0, 0, 0.5]], "relaxed_in": "LDA", "starting_structure": "a calculated one from the Materials Project"}, "notes_on_the_results": {"notes": ["Elastic constants in GPa (atoms relaxed under strains of about 2%, x along a and y in the plane of a and b): C₁₁ = 323, C₁₂ = 164, C₁₃ = 163, C₃₃ = 304, C₄₄ = 67.7, C₆₆ = 147.", "A polycrystal, by Hill's mean: bulk modulus 214 GPa, shear modulus 83.6 GPa, Young's modulus 222 GPa, Poisson's ratio 0.33."]}, "run_times": {"this_calculation": ["Our DFT code, LDA relaxation in a fixed cell for the elastic constants, 4 runs (6 atoms, 19×19×19 k-mesh): from 32 s (3 steps) to 39 s (4 steps) on 16 vCPUs (AMD EPYC), summing to 2.3 min."]}}